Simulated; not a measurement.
{"formula": "EuAuSn", "space_group": "Imm2", "property": "plasma frequency and Fermi velocity", "method": {"name": "r²SCAN", "program": "The DFT code and BoltzTraP2 26.3.1", "known_error": "In our tests on 28 metals, its plasma frequencies missed the measured ones by 13% in the median and were mostly too high, most of all in the magnets Fe and FeSn, at 1.7 and 2.6 times the measured."}, "notes": ["BoltzTraP2 interpolated the bands from 858 irreducible k-points. The sums over the Fermi surface are at 300 K, without spin–orbit coupling, averaged over magnetic domains. The plasma frequency is Drude's, unscreened. All electrons are taken to have one mean free path λ, which isn't calculated. Correlations that make electrons heavier are left out.", "These are the figures of the magnetic order that is given, and can change much with that order.", "The remaining notes are on the crystal's structure and ground state.", "r²SCAN puts Eu's filled 4f levels too high, which narrows the gap of a compound of divalent Eu or closes it, and its volume can be 5% too small.", "r²SCAN can choose the wrong magnetic order in a metal."], "caution": "Some of these results are doubtful; see the notes after them.", "structure": {"cell": {"a": 4.807, "b": 38.324, "c": 8.234}, "sites": [["Eu", "2a", 0, 0, 0], ["Eu", "2b", 0, 0.5, 0.0838], ["Eu", "4d", 0, 0.0986, 0.0744], ["Eu", "4d", 0, 0.1999, 0.0038], ["Eu", "4d", 0, 0.3004, 0.0806], ["Eu", "4d", 0, 0.3989, 0.0092], ["Au", "4d", 0, 0.0448, 0.375], ["Au", "4d", 0, 0.1406, 0.7083], ["Au", "4d", 0, 0.2559, 0.7079], ["Au", "4d", 0, 0.3448, 0.7089], ["Au", "4d", 0, 0.4402, 0.3767], ["Sn", "4d", 0, 0.0593, 0.7043], ["Sn", "4d", 0, 0.1601, 0.3777], ["Sn", "4d", 0, 0.2397, 0.3767], ["Sn", "4d", 0, 0.3591, 0.3799], ["Sn", "4d", 0, 0.4605, 0.7066]], "relaxed_in": "r²SCAN", "starting_structure": "a measured one from the Crystallography Open Database"}, "values": {"plasma_frequency_eV": 1.52, "rms_fermi_velocity_1e5_m_per_s": 2.12, "resistivity_times_mean_free_path_1e-16_ohm_m2": 51.6, "lowest_plasma_frequency_eV": 0.9, "highest_plasma_frequency_eV": 1.76, "resistivity_times_mean_free_path_along_best_axis_1e-16_ohm_m2": 37.7, "resistivity_times_mean_free_path_along_worst_axis_1e-16_ohm_m2": 123}, "ground_state": {"method": "r²SCAN", "program": "dft", "energy_above_hull_meV_per_atom": 0, "magnetic_order": "antiferromagnetic", "kind_of_order_is_decided_in_this_method": false}, "notes_on_the_results": {"notes": ["The plasma frequency is 1.76 eV along c, 1.75 along a and 0.90 along b, with a root mean square of 1.52. On their own k-mesh, these sums have 0.50 states per eV and atom at the Fermi level.", "The resistivity times λ is 37.7 × 10⁻¹⁶ Ω m² along a, 42.5 along c and 123 along b, with a harmonic mean of 51.6.", "These figures aren't quite converged: between the two densest k-meshes that were used, the lowest, the middle and the highest plasma frequency differ by 0.04, 0.06 and 0.06 eV, and their root mean square by 4%.", "The remaining notes are on the crystal's structure and ground state.", "The magnetic order is undecided, since the lowest states are too close to rank with confidence.", "Spin–orbit coupling takes the ground state's density of states at the Fermi level from 0.50 to 0.91 per eV per atom. So large a change may come from a sharp peak, and is then unreliable."]}, "run_times": {"this_property": ["r²SCAN single point with band energies, 25 runs (60 atoms, 60 k-points, spin-polarised): from 4.4 min (bands at 24 k-points) to 60 min (bands at 108 k-points) on 16 vCPUs, summing to 15 h.", "BoltzTraP2, band interpolation and Boltzmann transport, 5 runs (60 atoms, 160 bands): from 7 s (24 irreducible k-points) to 26 s (340 irreducible k-points) on 4 vCPUs, summing to 70 s.", "Together these used 237 vCPU-hours."]}}